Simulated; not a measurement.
{"series": "XPS shifts: perfect cells of amorphous In–Ga–Zn oxides with In:Zn = 1:2", "what_changes": "Ga's share of the cations, and the rate of cooling where the members' names differ in it", "about": "These values are gathered from the members' own records, and the series may have further members that aren't given here. A pair of members is compared in the methods that have both. The methods disagree on it if two put it in opposite orders, each by more than any stated margin, and it's otherwise too close to tell if one is within that margin. Signs are counted likewise. A percentage is null where the mean size is within the margin. Agreement between methods doesn't show that they're right.", "quantities": [{"quantity": "the standard deviation over a film of the In 3d shift of an atom drawn at random, with the hole, in eV", "methods_and_checks": ["Plane-wave PAW DFT in VASP 6.6.1, with the potentials In_d, Ga_d_GW, Zn, O and H, at 450 eV, in a periodic amorphous cell of about 72 metal atoms, made self-consistent at the one k-point (¼, ¼, ¼). Each run begins with a rough one in PBEsol, which in a charged cell gives a BRMIX warning, as it starts from neutral atoms. Every run is a single point at a structure that r²SCAN relaxed in our DFT code, in a cell that a learned potential had quenched. r²SCAN and LAK are meta-GGAs, and HSE06 is a screened hybrid. A shift is a core electron's binding energy, as XPS sees it, less its element's mean in the perfect cell. An initial-state shift has no hole, and is that of the depth of r²SCAN's 1s level, for the metals too. A shift with the hole comes from the cost in total energy of taking an electron from one atom's O 1s, In 3d, Ga 2p or Zn 2p shell and out of the cell, while the valence electrons relax, without spin, and the atoms and the other core electrons are held. That cost less the 1s level's depth is set against its mean over eight O, or two atoms of that metal, drawn at random from the perfect cell, and the difference is added to the initial-state shift. So a cell's drawn atoms of one element have the same mean shift in every method, and the methods' agreement on the metals is partly by construction. The crystals were relaxed in r²SCAN in VASP, and then run likewise. In, Ga and Zn count as bonded to O within 2.65, 2.35 and 2.5 Å, and to H within 2.45, 2.2 and 2.25, and H to O within 1.3. An initial-state shift can have the wrong sign beside a defect: in our first 450 or so defects, r²SCAN's hole added 0.4 to 1.0 eV at a hydroxyl, and took 0.3 to 1.0 eV from a metal with trapped electrons, 0.2 ± 0.1 from a hydride's metal and 0.1 ± 0.2 from an O beside a vacancy. Beside a charged defect that was alone, with no free carriers, the shifts would be roughly 0.2 eV higher for each positive charge and lower for each negative one, which can be 100% of them, and that isn't added. The few drawn atoms leave the zero of the shifts with a hole unsure by about 0.04 eV, or 8% of a shift of 0.5 eV. In five defects' cells, a cutoff of 600 eV or four k-points moved r²SCAN's shifts by at most 0.01 eV, or 2% of their mean size. Between gases, such shifts were within about 5% of those of PySCF with all electrons, though each metal had only two or three gases. No larger cell was tried, and no second code has repeated a film. Against hydroxyls' measured O 1s shifts in eight crystalline hydroxides and oxyhydroxides, r²SCAN's were 14% (0.16 eV) off on average, mostly too small, which passes our bar of 25%. LAK's and HSE06's were 12% off. In amorphous InGaZnO₄, ZnGa₂O₄ and ZnAl₂O₄, seven separations of O 1s from a metal's line, less the same in that metal's own oxide, were 92% (0.23 eV) off in r²SCAN, which misses that bar, though the sources themselves scatter by 0.1 to 0.3 eV. The shifts of metal–metal bonds in GaSe and InSe had the right sign and were 33% too small, but are too few for a test. No shift at a vacancy or a hydride was checked. The methods share their atoms, so they can agree on a difference that is only the sample's scatter."], "members": [{"member": "In:Ga:Zn = 1:0:2, cooled at 10 K/ps", "note": "Over 14 values, with a standard error of about 0.05.", "r²SCAN": 0.27, "LAK": 0.27, "HSE06": 0.28}, {"member": "In:Ga:Zn = 1:1:2, cooled at 30 K/ps", "note": "Over 16 values, with a standard error of about 0.04.", "r²SCAN": 0.24, "LAK": 0.24, "HSE06": 0.24}, {"member": "In:Ga:Zn = 1:3:2, cooled at 10 K/ps", "note": "Over 16 values, with a standard error of about 0.05.", "r²SCAN": 0.28, "LAK": 0.28, "HSE06": 0.29}], "agreement": {"margin": 0.07, "all methods": {"on_each_member's_sign": {"agree": 3, "disagree": 0}, "on_each_pair's_order": {"agree": 0, "disagree": 0, "too_close_to_tell": 3}}, "LAK against r²SCAN": {"on_each_member's_sign": {"agree": 3, "disagree": 0}, "on_each_pair's_order": {"agree": 0, "disagree": 0, "too_close_to_tell": 3}, "mean_difference": 0.0, "mean_absolute_difference_as_percent_of_the_mean_size": 0.0, "mean_absolute_difference_in_changes_between_members_as_percent_of_their_mean_size": null}, "HSE06 against r²SCAN": {"on_each_member's_sign": {"agree": 3, "disagree": 0}, "on_each_pair's_order": {"agree": 0, "disagree": 0, "too_close_to_tell": 3}, "mean_difference": 0.00667, "mean_absolute_difference_as_percent_of_the_mean_size": 2.5, "mean_absolute_difference_in_changes_between_members_as_percent_of_their_mean_size": null}}}, {"quantity": "the standard deviation over a film of the O 1s shift of an atom drawn at random, with the hole, in eV", "methods_and_checks": ["Plane-wave PAW DFT in VASP 6.6.1, with the potentials In_d, Ga_d_GW, Zn, O and H, at 450 eV, in a periodic amorphous cell of about 72 metal atoms, made self-consistent at the one k-point (¼, ¼, ¼). Each run begins with a rough one in PBEsol, which in a charged cell gives a BRMIX warning, as it starts from neutral atoms. Every run is a single point at a structure that r²SCAN relaxed in our DFT code, in a cell that a learned potential had quenched. r²SCAN and LAK are meta-GGAs, and HSE06 is a screened hybrid. A shift is a core electron's binding energy, as XPS sees it, less its element's mean in the perfect cell. An initial-state shift has no hole, and is that of the depth of r²SCAN's 1s level, for the metals too. A shift with the hole comes from the cost in total energy of taking an electron from one atom's O 1s, In 3d, Ga 2p or Zn 2p shell and out of the cell, while the valence electrons relax, without spin, and the atoms and the other core electrons are held. That cost less the 1s level's depth is set against its mean over eight O, or two atoms of that metal, drawn at random from the perfect cell, and the difference is added to the initial-state shift. So a cell's drawn atoms of one element have the same mean shift in every method, and the methods' agreement on the metals is partly by construction. The crystals were relaxed in r²SCAN in VASP, and then run likewise. In, Ga and Zn count as bonded to O within 2.65, 2.35 and 2.5 Å, and to H within 2.45, 2.2 and 2.25, and H to O within 1.3. An initial-state shift can have the wrong sign beside a defect: in our first 450 or so defects, r²SCAN's hole added 0.4 to 1.0 eV at a hydroxyl, and took 0.3 to 1.0 eV from a metal with trapped electrons, 0.2 ± 0.1 from a hydride's metal and 0.1 ± 0.2 from an O beside a vacancy. Beside a charged defect that was alone, with no free carriers, the shifts would be roughly 0.2 eV higher for each positive charge and lower for each negative one, which can be 100% of them, and that isn't added. The few drawn atoms leave the zero of the shifts with a hole unsure by about 0.04 eV, or 8% of a shift of 0.5 eV. In five defects' cells, a cutoff of 600 eV or four k-points moved r²SCAN's shifts by at most 0.01 eV, or 2% of their mean size. Between gases, such shifts were within about 5% of those of PySCF with all electrons, though each metal had only two or three gases. No larger cell was tried, and no second code has repeated a film. Against hydroxyls' measured O 1s shifts in eight crystalline hydroxides and oxyhydroxides, r²SCAN's were 14% (0.16 eV) off on average, mostly too small, which passes our bar of 25%. LAK's and HSE06's were 12% off. In amorphous InGaZnO₄, ZnGa₂O₄ and ZnAl₂O₄, seven separations of O 1s from a metal's line, less the same in that metal's own oxide, were 92% (0.23 eV) off in r²SCAN, which misses that bar, though the sources themselves scatter by 0.1 to 0.3 eV. The shifts of metal–metal bonds in GaSe and InSe had the right sign and were 33% too small, but are too few for a test. No shift at a vacancy or a hydride was checked. The methods share their atoms, so they can agree on a difference that is only the sample's scatter."], "members": [{"member": "In:Ga:Zn = 1:0:2, cooled at 10 K/ps", "note": "Over 56 values, with a standard error of about 0.03.", "r²SCAN": 0.28, "LAK": 0.28, "HSE06": 0.29}, {"member": "In:Ga:Zn = 1:1:2, cooled at 30 K/ps", "note": "Over 64 values, with a standard error of about 0.04.", "r²SCAN": 0.43, "LAK": 0.44, "HSE06": 0.45}, {"member": "In:Ga:Zn = 1:3:2, cooled at 10 K/ps", "note": "Over 64 values, with a standard error of about 0.04.", "r²SCAN": 0.39, "LAK": 0.4, "HSE06": 0.41}], "agreement": {"margin": 0.06, "all methods": {"on_each_member's_sign": {"agree": 3, "disagree": 0}, "on_each_pair's_order": {"agree": 2, "disagree": 0, "too_close_to_tell": 1}}, "LAK against r²SCAN": {"on_each_member's_sign": {"agree": 3, "disagree": 0}, "on_each_pair's_order": {"agree": 2, "disagree": 0, "too_close_to_tell": 1}, "mean_difference": 0.00667, "mean_absolute_difference_as_percent_of_the_mean_size": 1.8, "mean_absolute_difference_in_changes_between_members_as_percent_of_their_mean_size": 6.7}, "HSE06 against r²SCAN": {"on_each_member's_sign": {"agree": 3, "disagree": 0}, "on_each_pair's_order": {"agree": 2, "disagree": 0, "too_close_to_tell": 1}, "mean_difference": 0.0167, "mean_absolute_difference_as_percent_of_the_mean_size": 4.5, "mean_absolute_difference_in_changes_between_members_as_percent_of_their_mean_size": 6.7}}}, {"quantity": "the standard deviation over a film of the Zn 2p shift of an atom drawn at random, with the hole, in eV", "methods_and_checks": ["Plane-wave PAW DFT in VASP 6.6.1, with the potentials In_d, Ga_d_GW, Zn, O and H, at 450 eV, in a periodic amorphous cell of about 72 metal atoms, made self-consistent at the one k-point (¼, ¼, ¼). Each run begins with a rough one in PBEsol, which in a charged cell gives a BRMIX warning, as it starts from neutral atoms. Every run is a single point at a structure that r²SCAN relaxed in our DFT code, in a cell that a learned potential had quenched. r²SCAN and LAK are meta-GGAs, and HSE06 is a screened hybrid. A shift is a core electron's binding energy, as XPS sees it, less its element's mean in the perfect cell. An initial-state shift has no hole, and is that of the depth of r²SCAN's 1s level, for the metals too. A shift with the hole comes from the cost in total energy of taking an electron from one atom's O 1s, In 3d, Ga 2p or Zn 2p shell and out of the cell, while the valence electrons relax, without spin, and the atoms and the other core electrons are held. That cost less the 1s level's depth is set against its mean over eight O, or two atoms of that metal, drawn at random from the perfect cell, and the difference is added to the initial-state shift. So a cell's drawn atoms of one element have the same mean shift in every method, and the methods' agreement on the metals is partly by construction. The crystals were relaxed in r²SCAN in VASP, and then run likewise. In, Ga and Zn count as bonded to O within 2.65, 2.35 and 2.5 Å, and to H within 2.45, 2.2 and 2.25, and H to O within 1.3. An initial-state shift can have the wrong sign beside a defect: in our first 450 or so defects, r²SCAN's hole added 0.4 to 1.0 eV at a hydroxyl, and took 0.3 to 1.0 eV from a metal with trapped electrons, 0.2 ± 0.1 from a hydride's metal and 0.1 ± 0.2 from an O beside a vacancy. Beside a charged defect that was alone, with no free carriers, the shifts would be roughly 0.2 eV higher for each positive charge and lower for each negative one, which can be 100% of them, and that isn't added. The few drawn atoms leave the zero of the shifts with a hole unsure by about 0.04 eV, or 8% of a shift of 0.5 eV. In five defects' cells, a cutoff of 600 eV or four k-points moved r²SCAN's shifts by at most 0.01 eV, or 2% of their mean size. Between gases, such shifts were within about 5% of those of PySCF with all electrons, though each metal had only two or three gases. No larger cell was tried, and no second code has repeated a film. Against hydroxyls' measured O 1s shifts in eight crystalline hydroxides and oxyhydroxides, r²SCAN's were 14% (0.16 eV) off on average, mostly too small, which passes our bar of 25%. LAK's and HSE06's were 12% off. In amorphous InGaZnO₄, ZnGa₂O₄ and ZnAl₂O₄, seven separations of O 1s from a metal's line, less the same in that metal's own oxide, were 92% (0.23 eV) off in r²SCAN, which misses that bar, though the sources themselves scatter by 0.1 to 0.3 eV. The shifts of metal–metal bonds in GaSe and InSe had the right sign and were 33% too small, but are too few for a test. No shift at a vacancy or a hydride was checked. The methods share their atoms, so they can agree on a difference that is only the sample's scatter."], "members": [{"member": "In:Ga:Zn = 1:0:2, cooled at 10 K/ps", "note": "Over 14 values, with a standard error of about 0.04.", "r²SCAN": 0.22, "LAK": 0.22, "HSE06": 0.23}, {"member": "In:Ga:Zn = 1:1:2, cooled at 30 K/ps", "note": "Over 16 values, with a standard error of about 0.05.", "r²SCAN": 0.28, "LAK": 0.29, "HSE06": 0.29}, {"member": "In:Ga:Zn = 1:3:2, cooled at 10 K/ps", "note": "Over 16 values, with a standard error of about 0.04.", "r²SCAN": 0.22, "LAK": 0.22, "HSE06": 0.23}], "agreement": {"margin": 0.07, "all methods": {"on_each_member's_sign": {"agree": 3, "disagree": 0}, "on_each_pair's_order": {"agree": 0, "disagree": 0, "too_close_to_tell": 3}}, "LAK against r²SCAN": {"on_each_member's_sign": {"agree": 3, "disagree": 0}, "on_each_pair's_order": {"agree": 0, "disagree": 0, "too_close_to_tell": 3}, "mean_difference": 0.00333, "mean_absolute_difference_as_percent_of_the_mean_size": 1.4, "mean_absolute_difference_in_changes_between_members_as_percent_of_their_mean_size": null}, "HSE06 against r²SCAN": {"on_each_member's_sign": {"agree": 3, "disagree": 0}, "on_each_pair's_order": {"agree": 0, "disagree": 0, "too_close_to_tell": 3}, "mean_difference": 0.01, "mean_absolute_difference_as_percent_of_the_mean_size": 4.2, "mean_absolute_difference_in_changes_between_members_as_percent_of_their_mean_size": null}}}, {"quantity": "the mean over a film of the binding energy of O 1s less In 3d's, less the same in crystalline In₂O₃, in eV", "methods_and_checks": ["Plane-wave PAW DFT in VASP 6.6.1, with the potentials In_d, Ga_d_GW, Zn, O and H, at 450 eV, in a periodic amorphous cell of about 72 metal atoms, made self-consistent at the one k-point (¼, ¼, ¼). Each run begins with a rough one in PBEsol, which in a charged cell gives a BRMIX warning, as it starts from neutral atoms. Every run is a single point at a structure that r²SCAN relaxed in our DFT code, in a cell that a learned potential had quenched. r²SCAN and LAK are meta-GGAs, and HSE06 is a screened hybrid. A shift is a core electron's binding energy, as XPS sees it, less its element's mean in the perfect cell. An initial-state shift has no hole, and is that of the depth of r²SCAN's 1s level, for the metals too. A shift with the hole comes from the cost in total energy of taking an electron from one atom's O 1s, In 3d, Ga 2p or Zn 2p shell and out of the cell, while the valence electrons relax, without spin, and the atoms and the other core electrons are held. That cost less the 1s level's depth is set against its mean over eight O, or two atoms of that metal, drawn at random from the perfect cell, and the difference is added to the initial-state shift. So a cell's drawn atoms of one element have the same mean shift in every method, and the methods' agreement on the metals is partly by construction. The crystals were relaxed in r²SCAN in VASP, and then run likewise. In, Ga and Zn count as bonded to O within 2.65, 2.35 and 2.5 Å, and to H within 2.45, 2.2 and 2.25, and H to O within 1.3. An initial-state shift can have the wrong sign beside a defect: in our first 450 or so defects, r²SCAN's hole added 0.4 to 1.0 eV at a hydroxyl, and took 0.3 to 1.0 eV from a metal with trapped electrons, 0.2 ± 0.1 from a hydride's metal and 0.1 ± 0.2 from an O beside a vacancy. Beside a charged defect that was alone, with no free carriers, the shifts would be roughly 0.2 eV higher for each positive charge and lower for each negative one, which can be 100% of them, and that isn't added. The few drawn atoms leave the zero of the shifts with a hole unsure by about 0.04 eV, or 8% of a shift of 0.5 eV. In five defects' cells, a cutoff of 600 eV or four k-points moved r²SCAN's shifts by at most 0.01 eV, or 2% of their mean size. Between gases, such shifts were within about 5% of those of PySCF with all electrons, though each metal had only two or three gases. No larger cell was tried, and no second code has repeated a film. Against hydroxyls' measured O 1s shifts in eight crystalline hydroxides and oxyhydroxides, r²SCAN's were 14% (0.16 eV) off on average, mostly too small, which passes our bar of 25%. LAK's and HSE06's were 12% off. In amorphous InGaZnO₄, ZnGa₂O₄ and ZnAl₂O₄, seven separations of O 1s from a metal's line, less the same in that metal's own oxide, were 92% (0.23 eV) off in r²SCAN, which misses that bar, though the sources themselves scatter by 0.1 to 0.3 eV. The shifts of metal–metal bonds in GaSe and InSe had the right sign and were 33% too small, but are too few for a test. No shift at a vacancy or a hydride was checked. The methods share their atoms, so they can agree on a difference that is only the sample's scatter."], "members": [{"member": "In:Ga:Zn = 1:0:2, cooled at 10 K/ps", "note": "Over 7 values, with a standard error of about 0.02.", "r²SCAN": -0.01, "LAK": -0.04, "HSE06": -0.05}, {"member": "In:Ga:Zn = 1:1:2, cooled at 30 K/ps", "note": "Over 8 values, with a standard error of about 0.02.", "r²SCAN": 0.14, "LAK": 0.13, "HSE06": 0.11}, {"member": "In:Ga:Zn = 1:3:2, cooled at 10 K/ps", "note": "Over 8 values, with a standard error of about 0.04.", "r²SCAN": 0.26, "LAK": 0.27, "HSE06": 0.23}], "agreement": {"margin": 0.06, "all methods": {"on_each_member's_sign": {"agree": 2, "disagree": 0, "too_close_to_tell": 1}, "on_each_pair's_order": {"agree": 3, "disagree": 0}}, "LAK against r²SCAN": {"on_each_member's_sign": {"agree": 2, "disagree": 0, "too_close_to_tell": 1}, "on_each_pair's_order": {"agree": 3, "disagree": 0}, "mean_difference": -0.01, "mean_absolute_difference_as_percent_of_the_mean_size": 12.2, "mean_absolute_difference_in_changes_between_members_as_percent_of_their_mean_size": 14.8}, "HSE06 against r²SCAN": {"on_each_member's_sign": {"agree": 2, "disagree": 0, "too_close_to_tell": 1}, "on_each_pair's_order": {"agree": 3, "disagree": 0}, "mean_difference": -0.0333, "mean_absolute_difference_as_percent_of_the_mean_size": 24.4, "mean_absolute_difference_in_changes_between_members_as_percent_of_their_mean_size": 3.7}}}, {"quantity": "the mean over a film of the binding energy of O 1s less Zn 2p's, less the same in crystalline ZnO, in eV", "methods_and_checks": ["Plane-wave PAW DFT in VASP 6.6.1, with the potentials In_d, Ga_d_GW, Zn, O and H, at 450 eV, in a periodic amorphous cell of about 72 metal atoms, made self-consistent at the one k-point (¼, ¼, ¼). Each run begins with a rough one in PBEsol, which in a charged cell gives a BRMIX warning, as it starts from neutral atoms. Every run is a single point at a structure that r²SCAN relaxed in our DFT code, in a cell that a learned potential had quenched. r²SCAN and LAK are meta-GGAs, and HSE06 is a screened hybrid. A shift is a core electron's binding energy, as XPS sees it, less its element's mean in the perfect cell. An initial-state shift has no hole, and is that of the depth of r²SCAN's 1s level, for the metals too. A shift with the hole comes from the cost in total energy of taking an electron from one atom's O 1s, In 3d, Ga 2p or Zn 2p shell and out of the cell, while the valence electrons relax, without spin, and the atoms and the other core electrons are held. That cost less the 1s level's depth is set against its mean over eight O, or two atoms of that metal, drawn at random from the perfect cell, and the difference is added to the initial-state shift. So a cell's drawn atoms of one element have the same mean shift in every method, and the methods' agreement on the metals is partly by construction. The crystals were relaxed in r²SCAN in VASP, and then run likewise. In, Ga and Zn count as bonded to O within 2.65, 2.35 and 2.5 Å, and to H within 2.45, 2.2 and 2.25, and H to O within 1.3. An initial-state shift can have the wrong sign beside a defect: in our first 450 or so defects, r²SCAN's hole added 0.4 to 1.0 eV at a hydroxyl, and took 0.3 to 1.0 eV from a metal with trapped electrons, 0.2 ± 0.1 from a hydride's metal and 0.1 ± 0.2 from an O beside a vacancy. Beside a charged defect that was alone, with no free carriers, the shifts would be roughly 0.2 eV higher for each positive charge and lower for each negative one, which can be 100% of them, and that isn't added. The few drawn atoms leave the zero of the shifts with a hole unsure by about 0.04 eV, or 8% of a shift of 0.5 eV. In five defects' cells, a cutoff of 600 eV or four k-points moved r²SCAN's shifts by at most 0.01 eV, or 2% of their mean size. Between gases, such shifts were within about 5% of those of PySCF with all electrons, though each metal had only two or three gases. No larger cell was tried, and no second code has repeated a film. Against hydroxyls' measured O 1s shifts in eight crystalline hydroxides and oxyhydroxides, r²SCAN's were 14% (0.16 eV) off on average, mostly too small, which passes our bar of 25%. LAK's and HSE06's were 12% off. In amorphous InGaZnO₄, ZnGa₂O₄ and ZnAl₂O₄, seven separations of O 1s from a metal's line, less the same in that metal's own oxide, were 92% (0.23 eV) off in r²SCAN, which misses that bar, though the sources themselves scatter by 0.1 to 0.3 eV. The shifts of metal–metal bonds in GaSe and InSe had the right sign and were 33% too small, but are too few for a test. No shift at a vacancy or a hydride was checked. The methods share their atoms, so they can agree on a difference that is only the sample's scatter."], "members": [{"member": "In:Ga:Zn = 1:0:2, cooled at 10 K/ps", "note": "Over 7 values, with a standard error of about 0.02.", "r²SCAN": -0.51, "LAK": -0.52, "HSE06": -0.48}, {"member": "In:Ga:Zn = 1:1:2, cooled at 30 K/ps", "note": "Over 8 values, with a standard error of about 0.02.", "r²SCAN": -0.37, "LAK": -0.37, "HSE06": -0.34}, {"member": "In:Ga:Zn = 1:3:2, cooled at 10 K/ps", "note": "Over 8 values, with a standard error of about 0.02.", "r²SCAN": -0.24, "LAK": -0.23, "HSE06": -0.21}], "agreement": {"margin": 0.04, "all methods": {"on_each_member's_sign": {"agree": 3, "disagree": 0}, "on_each_pair's_order": {"agree": 3, "disagree": 0}}, "LAK against r²SCAN": {"on_each_member's_sign": {"agree": 3, "disagree": 0}, "on_each_pair's_order": {"agree": 3, "disagree": 0}, "mean_difference": 0.0, "mean_absolute_difference_as_percent_of_the_mean_size": 1.8, "mean_absolute_difference_in_changes_between_members_as_percent_of_their_mean_size": 7.4}, "HSE06 against r²SCAN": {"on_each_member's_sign": {"agree": 3, "disagree": 0}, "on_each_pair's_order": {"agree": 3, "disagree": 0}, "mean_difference": 0.03, "mean_absolute_difference_as_percent_of_the_mean_size": 8.0, "mean_absolute_difference_in_changes_between_members_as_percent_of_their_mean_size": 0.0}}}, {"quantity": "the standard deviation over a film of the Ga 2p shift of an atom drawn at random, with the hole, in eV", "methods_and_checks": ["Plane-wave PAW DFT in VASP 6.6.1, with the potentials In_d, Ga_d_GW, Zn, O and H, at 450 eV, in a periodic amorphous cell of about 72 metal atoms, made self-consistent at the one k-point (¼, ¼, ¼). Each run begins with a rough one in PBEsol, which in a charged cell gives a BRMIX warning, as it starts from neutral atoms. Every run is a single point at a structure that r²SCAN relaxed in our DFT code, in a cell that a learned potential had quenched. r²SCAN and LAK are meta-GGAs, and HSE06 is a screened hybrid. A shift is a core electron's binding energy, as XPS sees it, less its element's mean in the perfect cell. An initial-state shift has no hole, and is that of the depth of r²SCAN's 1s level, for the metals too. A shift with the hole comes from the cost in total energy of taking an electron from one atom's O 1s, In 3d, Ga 2p or Zn 2p shell and out of the cell, while the valence electrons relax, without spin, and the atoms and the other core electrons are held. That cost less the 1s level's depth is set against its mean over eight O, or two atoms of that metal, drawn at random from the perfect cell, and the difference is added to the initial-state shift. So a cell's drawn atoms of one element have the same mean shift in every method, and the methods' agreement on the metals is partly by construction. The crystals were relaxed in r²SCAN in VASP, and then run likewise. In, Ga and Zn count as bonded to O within 2.65, 2.35 and 2.5 Å, and to H within 2.45, 2.2 and 2.25, and H to O within 1.3. An initial-state shift can have the wrong sign beside a defect: in our first 450 or so defects, r²SCAN's hole added 0.4 to 1.0 eV at a hydroxyl, and took 0.3 to 1.0 eV from a metal with trapped electrons, 0.2 ± 0.1 from a hydride's metal and 0.1 ± 0.2 from an O beside a vacancy. Beside a charged defect that was alone, with no free carriers, the shifts would be roughly 0.2 eV higher for each positive charge and lower for each negative one, which can be 100% of them, and that isn't added. The few drawn atoms leave the zero of the shifts with a hole unsure by about 0.04 eV, or 8% of a shift of 0.5 eV. In five defects' cells, a cutoff of 600 eV or four k-points moved r²SCAN's shifts by at most 0.01 eV, or 2% of their mean size. Between gases, such shifts were within about 5% of those of PySCF with all electrons, though each metal had only two or three gases. No larger cell was tried, and no second code has repeated a film. Against hydroxyls' measured O 1s shifts in eight crystalline hydroxides and oxyhydroxides, r²SCAN's were 14% (0.16 eV) off on average, mostly too small, which passes our bar of 25%. LAK's and HSE06's were 12% off. In amorphous InGaZnO₄, ZnGa₂O₄ and ZnAl₂O₄, seven separations of O 1s from a metal's line, less the same in that metal's own oxide, were 92% (0.23 eV) off in r²SCAN, which misses that bar, though the sources themselves scatter by 0.1 to 0.3 eV. The shifts of metal–metal bonds in GaSe and InSe had the right sign and were 33% too small, but are too few for a test. No shift at a vacancy or a hydride was checked. The methods share their atoms, so they can agree on a difference that is only the sample's scatter."], "members": [{"member": "In:Ga:Zn = 1:1:2, cooled at 30 K/ps", "note": "Over 16 values, with a standard error of about 0.04.", "r²SCAN": 0.23, "LAK": 0.24, "HSE06": 0.23}, {"member": "In:Ga:Zn = 1:3:2, cooled at 10 K/ps", "note": "Over 16 values, with a standard error of about 0.04.", "r²SCAN": 0.21, "LAK": 0.22, "HSE06": 0.22}], "agreement": {"margin": 0.06, "all methods": {"on_each_member's_sign": {"agree": 2, "disagree": 0}, "on_each_pair's_order": {"agree": 0, "disagree": 0, "too_close_to_tell": 1}}, "LAK against r²SCAN": {"on_each_member's_sign": {"agree": 2, "disagree": 0}, "on_each_pair's_order": {"agree": 0, "disagree": 0, "too_close_to_tell": 1}, "mean_difference": 0.01, "mean_absolute_difference_as_percent_of_the_mean_size": 4.5, "mean_absolute_difference_in_changes_between_members_as_percent_of_their_mean_size": null}, "HSE06 against r²SCAN": {"on_each_member's_sign": {"agree": 2, "disagree": 0}, "on_each_pair's_order": {"agree": 0, "disagree": 0, "too_close_to_tell": 1}, "mean_difference": 0.005, "mean_absolute_difference_as_percent_of_the_mean_size": 2.3, "mean_absolute_difference_in_changes_between_members_as_percent_of_their_mean_size": null}}}, {"quantity": "the mean over a film of the binding energy of O 1s less Ga 2p's, less the same in crystalline β-Ga₂O₃, in eV", "methods_and_checks": ["Plane-wave PAW DFT in VASP 6.6.1, with the potentials In_d, Ga_d_GW, Zn, O and H, at 450 eV, in a periodic amorphous cell of about 72 metal atoms, made self-consistent at the one k-point (¼, ¼, ¼). Each run begins with a rough one in PBEsol, which in a charged cell gives a BRMIX warning, as it starts from neutral atoms. Every run is a single point at a structure that r²SCAN relaxed in our DFT code, in a cell that a learned potential had quenched. r²SCAN and LAK are meta-GGAs, and HSE06 is a screened hybrid. A shift is a core electron's binding energy, as XPS sees it, less its element's mean in the perfect cell. An initial-state shift has no hole, and is that of the depth of r²SCAN's 1s level, for the metals too. A shift with the hole comes from the cost in total energy of taking an electron from one atom's O 1s, In 3d, Ga 2p or Zn 2p shell and out of the cell, while the valence electrons relax, without spin, and the atoms and the other core electrons are held. That cost less the 1s level's depth is set against its mean over eight O, or two atoms of that metal, drawn at random from the perfect cell, and the difference is added to the initial-state shift. So a cell's drawn atoms of one element have the same mean shift in every method, and the methods' agreement on the metals is partly by construction. The crystals were relaxed in r²SCAN in VASP, and then run likewise. In, Ga and Zn count as bonded to O within 2.65, 2.35 and 2.5 Å, and to H within 2.45, 2.2 and 2.25, and H to O within 1.3. An initial-state shift can have the wrong sign beside a defect: in our first 450 or so defects, r²SCAN's hole added 0.4 to 1.0 eV at a hydroxyl, and took 0.3 to 1.0 eV from a metal with trapped electrons, 0.2 ± 0.1 from a hydride's metal and 0.1 ± 0.2 from an O beside a vacancy. Beside a charged defect that was alone, with no free carriers, the shifts would be roughly 0.2 eV higher for each positive charge and lower for each negative one, which can be 100% of them, and that isn't added. The few drawn atoms leave the zero of the shifts with a hole unsure by about 0.04 eV, or 8% of a shift of 0.5 eV. In five defects' cells, a cutoff of 600 eV or four k-points moved r²SCAN's shifts by at most 0.01 eV, or 2% of their mean size. Between gases, such shifts were within about 5% of those of PySCF with all electrons, though each metal had only two or three gases. No larger cell was tried, and no second code has repeated a film. Against hydroxyls' measured O 1s shifts in eight crystalline hydroxides and oxyhydroxides, r²SCAN's were 14% (0.16 eV) off on average, mostly too small, which passes our bar of 25%. LAK's and HSE06's were 12% off. In amorphous InGaZnO₄, ZnGa₂O₄ and ZnAl₂O₄, seven separations of O 1s from a metal's line, less the same in that metal's own oxide, were 92% (0.23 eV) off in r²SCAN, which misses that bar, though the sources themselves scatter by 0.1 to 0.3 eV. The shifts of metal–metal bonds in GaSe and InSe had the right sign and were 33% too small, but are too few for a test. No shift at a vacancy or a hydride was checked. The methods share their atoms, so they can agree on a difference that is only the sample's scatter."], "members": [{"member": "In:Ga:Zn = 1:1:2, cooled at 30 K/ps", "note": "Over 8 values, with a standard error of about 0.03.", "r²SCAN": -0.25, "LAK": -0.25, "HSE06": -0.27}, {"member": "In:Ga:Zn = 1:3:2, cooled at 10 K/ps", "note": "Over 8 values, with a standard error of about 0.03.", "r²SCAN": -0.17, "LAK": -0.15, "HSE06": -0.18}], "agreement": {"margin": 0.04, "all methods": {"on_each_member's_sign": {"agree": 2, "disagree": 0}, "on_each_pair's_order": {"agree": 1, "disagree": 0}}, "LAK against r²SCAN": {"on_each_member's_sign": {"agree": 2, "disagree": 0}, "on_each_pair's_order": {"agree": 1, "disagree": 0}, "mean_difference": 0.01, "mean_absolute_difference_as_percent_of_the_mean_size": 4.8, "mean_absolute_difference_in_changes_between_members_as_percent_of_their_mean_size": 25.0}, "HSE06 against r²SCAN": {"on_each_member's_sign": {"agree": 2, "disagree": 0}, "on_each_pair's_order": {"agree": 1, "disagree": 0}, "mean_difference": -0.015, "mean_absolute_difference_as_percent_of_the_mean_size": 7.1, "mean_absolute_difference_in_changes_between_members_as_percent_of_their_mean_size": 12.5}}}]}